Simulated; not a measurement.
{"formula": "Ba3In2O5Cl2", "space_group": "I4/mmm", "property": "effective masses", "method": {"name": "r²SCAN without spin–orbit coupling or phonons, as the bare bands' conductivity masses, averaged over each edge's carriers at 300 K", "program": "The DFT code and BoltzTraP2 26.3.1", "known_error": "In our tests against HSE06 with spin–orbit coupling, r²SCAN's mean masses were 8% off for the electrons of 12 semiconductors and 13% off for the holes of nine, which were mostly too light."}, "notes": ["A carrier's mass is the harmonic mean over directions.", "The distance to the next band is the least at one k-point, among the states within 0.1 eV of the edge.", "Values are capped at 50 mₑ. A heavier mass is only rough, and the interpolation's noise can make it far too light.", "Coordinates of k are in the reciprocal axes of the conventional cell.", "The remaining notes are on the crystal's structure and ground state.", "The gap of an oxide of Zn, Cd, In or tetravalent Sn in r²SCAN is often half the real one."], "values": {"electron_mass_mₑ": 0.34, "electron_masses_by_direction_mₑ": {"in the ab plane": 0.27, "along c": 0.79}, "electron_density_of_states_mass_mₑ": 0.36, "effective_density_of_conduction_states_at_300_K_per_cm3": 5.5e+18, "conduction_bottom_at": "Γ", "distance_to_the_next_conduction_band_eV": 0.97, "hole_mass_mₑ": 0.85, "hole_masses_by_direction_mₑ": {"in the ab plane": 0.57, "along c": "over 50"}, "hole_density_of_states_mass_mₑ": 2.4, "effective_density_of_valence_states_at_300_K_per_cm3": 9.2e+19, "valence_top_at": "zone-boundary point k = (0.5, 0.5, 0.5)", "distance_to_the_next_valence_band_eV": 0.0}, "structure": {"cell": {"a": 4.254, "c": 25.125}, "sites": [["Ba", "2a", 0, 0, 0], ["Ba", "4e", 0, 0, 0.1605], ["In", "4e", 0, 0, 0.4177], ["O", "2b", 0, 0, 0.5], ["O", "8g", 0, 0.5, 0.0933], ["Cl", "4e", 0, 0, 0.2952]], "relaxed_in": "r²SCAN", "starting_structure": "a measured one from the Crystallography Open Database"}, "ground_state": {"method": "r²SCAN", "program": "dft", "energy_above_hull_meV_per_atom": 0, "magnetic_order": "none"}, "notes_on_the_results": {"notes": ["Holes, whose edge lies at the zone-boundary point k = (0.5, 0.5, 0.5): 0.57 mₑ in the ab plane and over 14000 along c, with a harmonic mean of 0.85. Their density-of-states mass, with all bands and valleys, is 2.38 mₑ. Two bands meet at the edge."]}, "run_times": {"this_property": ["r²SCAN single point with band energies, 3 runs (12 atoms, 49 k-points): from 7 s (bands at 1 k-point) to 13 s (bands at 60 k-points) on 4 vCPUs (AMD EPYC), summing to 32 s.", "r²SCAN single point with band energies, 4 runs (12 atoms, 49 k-points): from 7 s (bands at 118 k-points) to 45 s (bands at 320 k-points) on 16 vCPUs, summing to 70 s.", "BoltzTraP2, band interpolation and Boltzmann transport (12 atoms, 5 bands, 266 irreducible k-points): 9 s on 4 vCPUs (Intel Xeon).", "Together these used 21 vCPU-minutes."]}}